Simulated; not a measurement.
{"formula": "Fe2TaTe3", "space_group": "P2_1/m", "property": "band gap", "method": {"name": "HSE06, without phonons or spin–orbit coupling", "program": "dft", "known_error": "In our tests HSE06 left no gap in two magnets that are measured to have one of about 1 eV or more."}, "notes": ["The calculation keeps the crystal's symmetry, so it could miss a gap that needs orbitals or charges to order, or atoms to pair.", "Spin–orbit coupling, which is left out, can open a gap in a partly filled 4d or 5d shell.", "The remaining notes are on the crystal's structure and ground state.", "r²SCAN+rVV10 can give a metal moments that are too large, or that the real one lacks, and can choose the wrong order.", "r²SCAN puts the magnetic metals Cr, Fe and Co too low in energy beside many of their compounds, so this crystal's energy above the hull may be too high."], "caution": "The crystal's structure or ground state is in some doubt; see the notes after the results.", "structure": {"cell": {"a": 7.887, "b": 3.675, "c": 10.382, "beta": 107.93}, "sites": [["Fe", "2e", 0.0353, 0.25, 0.4408], ["Fe", "2e", 0.5908, 0.25, 0.0869], ["Ta", "2e", 0.2351, 0.25, 0.7098], ["Te", "2e", 0.5962, 0.25, 0.834], ["Te", "2e", 0.7116, 0.25, 0.4883], ["Te", "2e", 0.9409, 0.25, 0.173]], "relaxed_in": "r²SCAN+rVV10", "starting_structure": "a calculated one from the Alexandria database"}, "values": {"band_gap_eV": 0.0}, "ground_state": {"method": "r²SCAN+rVV10", "program": "dft", "energy_above_hull_meV_per_atom": 21, "band_gap_eV": 0.0, "band_gap_with_spin_orbit_eV": 0.0, "magnetic_order": "ferrimagnetic", "kind_of_order_is_decided_in_this_method": false}, "notes_on_the_results": {"notes": ["Neither spin has a gap at the Fermi level in HSE06.", "The remaining notes are on the crystal's structure and ground state.", "The magnetic order is undecided, since the lowest states are too close to rank with confidence."]}, "run_times": {"this_property": ["HSE06 single point with band energies (12 atoms, 70 k-points, bands at 9 k-points, spin-polarised): 3.1 min on 16 vCPUs (Intel Xeon).", "HSE06 single point with band energies (12 atoms, 70 k-points, bands at 9 k-points, spin-polarised): 2.2 min on 32 vCPUs (Intel Xeon).", "PBEsol+U single point, 6 runs (12 atoms, 12 k-points, spin-polarised): 19 s to 1.7 min each on 4 vCPUs (Intel Xeon), summing to 4.4 min.", "PBEsol+U search for the lowest filling of the orbitals (12 atoms, 12 k-points, spin-polarised, light settings): 4.2 min on 4 vCPUs (Intel Xeon).", "PBEsol+U single point (12 atoms, 12 k-points, spin-polarised): 3.1 min on 4 vCPUs (Intel Xeon).", "Together these used 2.8 vCPU-hours."]}}